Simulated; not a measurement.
{"formula": "Ca2Cu17", "space_group": "R-3m", "property": "relaxed structure and formation energy", "method": {"name": "r²SCAN", "program": "dft", "known_error": "On alloys and other crystals with few anions or none in our tests, it missed measured formation enthalpies by 0.05 eV per atom and volumes by 1.5% on average. Its competing phases and elements may have used any of our builds. Put on one zero, their energies agreed within 0.13 meV per atom in nine of ten, but about one magnetic run in fifty ended in another state."}, "notes": ["A learned potential took the relaxation's first steps, and DFT finished it. No distortion of lower symmetry was looked for, except any that an order of spins or orbitals brings, so the crystal may be unstable against one.", "The hull is built from a list of measured and predicted phases of these elements, in the same method. Most of those were relaxed by a learned potential and then loosely by DFT, which in a few left the potential's cell as it was.", "In our tests the cohesive energies of 22 transition metals missed by 0.4 eV per atom on average, and a compound carries its elements' errors in proportion.", "The states at the Fermi level are averaged over about 0.1 eV.", "A label such as Cu1 counts that element's sites, in the structure's order.", "The formation energy is relative to fcc Ca and fcc Cu.", "Our list of phases has no other structure of this formula, so none was compared."], "structure": {"cell": {"a": 8.489, "c": 12.345}, "sites": [["Ca", "6c", 0, 0, 0.3425], ["Cu", "6c", 0, 0, 0.097], ["Cu", "9d", 0.5, 0, 0.5], ["Cu", "18f", 0.2933, 0, 0], ["Cu", "18h", 0.1646, 0.8354, 0.1782]], "relaxed_in": "r²SCAN", "before_relaxation": {"source": "a calculated one from the Alexandria database", "space_group": "R-3m", "cell": {"a": 8.574, "c": 12.57}, "sites": [["Ca", "6c", 0, 0, 0.3419], ["Cu", "6c", 0, 0, 0.0969], ["Cu", "9d", 0.5, 0, 0.5], ["Cu", "18f", 0.2946, 0, 0], ["Cu", "18h", 0.1647, 0.8353, 0.1781]]}}, "values": {"formation_energy_eV_per_atom": -0.061, "energy_above_hull_meV_per_atom": 12, "cohesive_energy_eV_per_atom": 3.76, "band_gap_eV": 0.0, "states_at_fermi_level_per_eV_per_atom": 0.31, "unenhanced_sommerfeld_coefficient_mJ_per_K2_per_mol_of_atoms": 0.72, "density_g_per_cm3": 7.5, "volume_Å3_per_atom": 13.52, "magnetic_order": "none", "dimensions_of_bonding": 3, "is_polar": false, "nearest_neighbours_Å": {"Cu–Cu": 2.39, "Ca–Cu": 3.02}, "neighbours": {"Ca": "19 Cu at 3.02 to 3.27 Å", "Cu1": "13 Cu at 2.39 to 2.76 Å and 1 Ca at 3.03 Å", "Cu2": "10 Cu (4 at 2.42, 4 at 2.44 and 2 at 2.60 Å) and 2 Ca at 3.27 Å [icosahedron]", "Cu3": "10 Cu at 2.42 to 2.76 Å and 2 Ca at 3.02 Å [distorted icosahedron]", "Cu4": "9 Cu at 2.44 to 2.62 Å and 3 Ca (1 at 3.07, 1 at 3.16 and 1 at 3.24 Å) [distorted icosahedron]"}, "shortest_distances_of_other_pairs_Å": {"Ca–Ca": 3.89}, "lowest_mixture_of_other_formulas": [{"formula": "CaCu5", "space_group": "P6/mmm", "share_of_atoms": 0.632, "formation_energy_eV_per_atom": -0.115, "structure_is_from": "the Materials Project"}, {"formula": "Cu", "share_of_atoms": 0.368}], "energy_above_that_mixture_meV_per_atom": 12}, "notes_on_the_results": {"notes": ["The relaxed crystal is itself among the listed phases, one from Alexandria.", "No lower state came from starting with parallel spins."]}, "run_times": {"relaxation_and_ground_state": ["The learned potential PET-MAD, first guess at the structure, which DFT may not use (19 atoms): 11 s on 4 vCPUs (AMD EPYC).", "r²SCAN single point, 5 runs (19 atoms): from 24 s (175 k-points, light settings) to 61 s (175 k-points, spin-polarised, light settings) on 4 vCPUs (Intel Xeon), summing to 3.5 min.", "r²SCAN relaxation (19 atoms, 175 k-points, 4 steps): 59 s on 4 vCPUs (Intel Xeon Platinum 8488C).", "r²SCAN relaxation (19 atoms, 400 k-points, 4 steps): 4 s on one H100 GPU.", "r²SCAN single point with band energies (19 atoms, 196 k-points, bands at 110 k-points): 83 s on 4 vCPUs (Intel Xeon 6975P-C).", "Together these used 24 vCPU-minutes and 4 s of an H100."]}}